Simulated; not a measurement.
{"formula": "Y2NiSi3", "space_group": "Fmmm", "property": "electric field gradients and quadrupole couplings", "method": {"name": "r²SCAN", "program": "dft", "known_error": "In our tests on 74 crystals, 83 quadrupole couplings of various elements lay typically 10% from the measured ones, and within 25% four times in five, though small ones can be far off."}, "caution": "Some of these results are doubtful; see the notes after them.", "values": {"sites": null}, "structure": {"cell": {"a": 7.906, "b": 8.17, "c": 13.718}, "sites": [["Y", "8f", 0.25, 0.25, 0.25], ["Y", "8h", 0, 0.2454, 0], ["Ni", "8i", 0, 0, 0.3333], ["Si", "8i", 0, 0, 0.1716], ["Si", "16n", 0.241, 0, 0.4142]], "relaxed_in": "r²SCAN", "starting_structure": "a calculated one from the Alexandria database"}, "ground_state": {"method": "r²SCAN", "program": "dft", "energy_above_hull_meV_per_atom": 0, "magnetic_order": "none"}, "notes_on_the_results": {"notes": ["The gradients are for atoms at rest. Vzz is the tensor's principal value of largest size, in 10²¹ V/m², and η its asymmetry. C_Q is the size of eQVzz/h, for ⁶¹Ni, which has spin 3/2 and Q = +162 mb (Stone, IAEA, INDC(NDS)-0833, 2021). A site's number counts its element's sites in the structure's order. None is given as a value, since a gradient at Ni didn't settle.", "The gradient at Ni didn't settle, since its Vzz of about −0.14 changes by 0.05 on a coarser mesh of k-points.", "Vzz at other sites: Y1 +2.32, Y2 −2.00, Si1 +2.20, Si2 +2.09 (with η = 0.88, so of unsure sign).", "At another element's site that isn't called unsure, a coarser mesh of k-points may change the gradient by up to a quarter, or by 0.04 × 10²¹ V/m² where it is small."]}, "run_times": {"this_property": ["r²SCAN single point with electric field gradients (12 atoms, 864 k-points): 16 s on 16 vCPUs (AMD EPYC).", "r²SCAN single point with electric field gradients (12 atoms, 400 k-points): 24 s on 4 vCPUs (AMD EPYC).", "Together these used 5.9 vCPU-minutes."]}}